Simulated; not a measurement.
{"formula": "Rb2EuCdBi2", "space_group": "P-4m2", "property": "effective masses", "method": {"name": "r²SCAN+rVV10 without spin–orbit coupling or phonons, as the bare bands' conductivity masses, averaged over each edge's carriers at 300 K", "program": "The DFT code and BoltzTraP2 26.3.1", "known_error": "We have no test on magnets or on bands as narrow as its holes', whose masses depend strongly on the functional, and whose real carriers often hop as small polarons."}, "notes": ["A carrier's mass is the harmonic mean over directions.", "The distance to the next band is the least at one k-point, among the states within 0.1 eV of the edge.", "The moments are held in their order, which a real crystal may have lost at 300 K. Another order, even of nearly the same energy, can halve or double a heavy mass.", "Values are capped at 50 mₑ. A heavier mass is only rough, and the interpolation's noise can make it far too light.", "r²SCAN+rVV10 puts europium's filled 4f states too high, so the holes here may be theirs where a real crystal's aren't.", "The remaining notes are on the crystal's structure and ground state.", "r²SCAN can make the volume of a compound of divalent Eu 5% too small.", "r²SCAN puts europium's filled 4f states too high, so the real gap may be much wider than r²SCAN's.", "With spin–orbit coupling a gap in r²SCAN+rVV10 is usually too narrow, so it needn't be nearer the real one than the gap without.", "r²SCAN+rVV10 can choose the wrong magnetic order, or give one to a crystal that really has none."], "caution": "Some of these results are doubtful; see the notes after them.", "structure": {"cell": {"a": 5.167, "c": 8.774}, "sites": [["Rb", "2g", 0, 0.5, 0.353], ["Eu", "1a", 0, 0, 0], ["Cd", "1b", 0.5, 0.5, 0], ["Bi", "2g", 0, 0.5, 0.7893]], "relaxed_in": "r²SCAN+rVV10", "starting_structure": "a calculated one from the Open Quantum Materials Database"}, "values": {"electron_mass_mₑ": 0.52, "electron_masses_by_direction_mₑ": {"in the ab plane": 0.48, "along c": 0.61}, "electron_density_of_states_mass_mₑ": 0.61, "effective_density_of_conduction_states_at_300_K_per_cm3": 1.2e+19, "distance_to_the_next_conduction_band_of_its_spin_eV": 0.86, "hole_mass_mₑ": "over 50", "hole_masses_by_direction_mₑ": {"in the ab plane": "over 50", "along c": "over 50"}, "hole_density_of_states_mass_mₑ": "over 50", "distance_to_the_next_valence_band_of_its_spin_eV": 0.0}, "ground_state": {"method": "r²SCAN+rVV10", "program": "dft", "energy_above_hull_meV_per_atom": 0, "magnetic_order": "antiferromagnetic"}, "notes_on_the_results": {"notes": ["Spin–orbit coupling, which is left out, takes much of r²SCAN+rVV10's gap, so the real masses may be far from these, and even several times lighter.", "Holes: 150 mₑ in the ab plane and 250 along c, with a harmonic mean of 170. Their density-of-states mass, with all bands and valleys, is 51 mₑ. At the edge's own wavevector, the next band of its spin lies 0.02 eV lower. Among the states within 0.1 eV of the edge, that vertical distance falls to zero.", "The gap of these bands, 0.14 eV, is well under HSE06's, 0.72, so their edges may be other states than the real ones, or have other shapes.", "The magnetic cell is twice as large as the crystal's primitive cell. That folds the bands, so the next band can be the same one, brought from another wavevector."]}, "run_times": {"this_property": ["r²SCAN+rVV10 single point with band energies, 6 runs (12 atoms, 200 k-points, spin-polarised): from 13 s (bands at 20 k-points) to 4.4 min (bands at 320 k-points) on 16 vCPUs, summing to 10 min.", "BoltzTraP2, band interpolation and Boltzmann transport (12 atoms, 16 bands, 226 irreducible k-points): 7 s on 4 vCPUs (AMD EPYC).", "Together these used 2.7 vCPU-hours."]}}